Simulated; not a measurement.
{"formula": "Ra2SnO4", "space_group": "I4/mmm", "property": "refractive index and optical absorption", "method": {"name": "r²SCAN by independent particles, moved to HSE06's gap, without excitons, local fields, phonons or spin–orbit coupling", "program": "dft", "known_error": "In our tests on 54 crystals with direct gaps over 1.2 eV, it missed the refractive index measured below the gap by 3% on average, while Abbe numbers were about a quarter too high, and absorption near the edge was often only half the measured."}, "notes": ["The onsets share the error of HSE06's gap. In our tests on 31 oxides and halides of Zn, Cd, Ga, In, Ge, Sn or Sb, HSE06's gap was nearly always narrower than the measured one, by 0.55 eV on average.", "The remaining notes are on the crystal's structure and ground state.", "Nearly all the compounds of Ra from which the hull is built are copies of like elements' compounds, so a missing competing phase is likelier than usual.", "The gap in r²SCAN is typically 20 to 30% too narrow, by our tests."], "caution": "Some of these results are doubtful; see the notes after them.", "structure": {"cell": {"a": 4.216, "c": 13.74}, "sites": [["Ra", "4e", 0, 0, 0.3542], ["Sn", "2a", 0, 0, 0], ["O", "4c", 0, 0.5, 0], ["O", "4e", 0, 0, 0.1501]], "relaxed_in": "r²SCAN", "starting_structure": "a guess, made by putting other elements into another crystal's structure, with its cell estimated from like compounds, by learned potentials and a fit to DFT's volumes"}, "values": {"refractive_index_at_long_wavelengths": 1.98, "electronic_permittivity": 3.91, "refractive_index_at_589_nm": 2.02, "refractive_index_at_589_nm_by_polarisation": {"across c": 2.01, "along c": 2.04}, "birefringence_at_long_wavelengths": 0.029, "birefringence_at_589_nm": 0.033, "abbe_number": 33, "onset_of_direct_absorption_at_1_per_μm_eV": 4.23, "onset_above_band_gap_eV": 0.42, "onset_of_direct_absorption_at_10_per_μm_eV": 4.77, "direct_absorption_at_589_nm_per_μm": 0, "efficiency_of_an_ideal_solar_cell_0.5_μm_thick_by_direct_absorption_percent": 0.0}, "ground_state": {"method": "r²SCAN", "program": "dft", "energy_above_hull_meV_per_atom": 0, "magnetic_order": "none"}, "notes_on_the_results": {"notes": ["Every transition is moved up by 0.88 eV, which makes the least direct gap 4.22 eV, as in HSE06. The band gap in HSE06 is 3.81 eV, and without phonons nothing is absorbed between the two.", "The transition across r²SCAN's least direct gap, at Γ, is allowed: its Kane energy 2|p|²/m is 3.64 eV, as a mean over polarisations (5.5 across c and 0.00 along c). That is summed over the 2 transitions within about 0.03 eV of the lowest.", "Up to 11 eV, the mean ε₂, smoothed by 0.1 eV, has peaks of 3.9 at 7.1 eV and 5.1 at 9.0 eV.", "Spin–orbit coupling, which is left out, narrows the least direct gap by 0.12 eV, and may move the onsets by as much."]}, "run_times": {"this_property": ["HSE06 single point with band energies (7 atoms, 72 k-points, bands at 2 k-points): 7 s on 16 vCPUs (AMD EPYC).", "r²SCAN single point with independent-particle optics, 2 runs (7 atoms, 147 k-points): 9 s (1 k-point for the optics, 23 empty bands) and 57 s (36 empty bands, k·p interpolation between the k-points) on 4 vCPUs (AMD EPYC).", "Together these used 6.3 vCPU-minutes."]}}